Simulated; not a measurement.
{"formula": "C13H17BrO3", "space_group": "P2_1", "property": "band gap under pressure", "method": {"name": "r²SCAN+rVV10, from cells of slightly less and more volume with the shape and atoms relaxed, at 0 K", "program": "dft", "known_error": "In our tests of r²SCAN on nine mostly stiff crystals without moments, the gap's dE/d ln V was on average 1.0 eV from the measured one and its dE/dP 7 meV per GPa, though a soft crystal's error per GPa can be many times that."}, "notes": ["Its molecules, chains or layers are only weakly bound to one another, so the modulus, and any slope per GPa, is rough.", "The remaining notes are on the crystal's structure and ground state.", "In a crystal of molecules, the gap in r²SCAN+rVV10 was typically 35 to 45% narrower than by G₀W₀ in our tests."], "caution": "Some of these results are doubtful; see the notes after them.", "values": {"gap_slope_with_pressure_meV_per_GPa": 88.2, "gap_slope_with_log_volume_eV": -0.77, "least_direct_gap_slope_with_log_volume_eV": 0.8, "hydrostatic_bulk_modulus_GPa": 8.8}, "structure": {"cell": {"a": 6.365, "b": 7.522, "c": 14.049, "beta": 111.09}, "sites": [["C", "2a", 0.0432, 0, -0.0307], ["C", "2a", 0.1321, 0.0289, 0.8939], ["C", "2a", 0.1686, 0.0503, 0.069], ["C", "2a", 0.204, 0.3094, 0.5782], ["C", "2a", 0.3727, 0.4195, 0.3341], ["C", "2a", 0.3169, 0.4715, 0.6383], ["C", "2a", 0.3442, 0.1071, 0.9164], ["C", "2a", 0.3781, 0.1302, 0.0941], ["C", "2a", 0.3807, 0.175, 0.5721], ["C", "2a", 0.386, 0.0646, 0.7467], ["C", "2a", 0.4824, 0.5943, 0.3215], ["C", "2a", 0.4631, 0.1588, 0.0171], ["C", "2a", 0.447, 0.1359, 0.8402], ["H", "2a", -0.0115, 0.2621, 0.439], ["H", "2a", 0.0344, 0.9907, 0.8162], ["H", "2a", 0.0187, 0.5433, 0.6401], ["H", "2a", 0.1213, 0.4398, 1.0487], ["H", "2a", 0.0998, 0.2449, 0.6164], ["H", "2a", 0.2694, 0.3663, 0.2598], ["H", "2a", 0.2685, 0.4365, 0.3805], ["H", "2a", 0.2446, 0.9723, 0.7198], ["H", "2a", 0.1637, 0.9798, 0.5159], ["H", "2a", 0.3487, 0.6901, 0.2832], ["H", "2a", 0.5008, 0.3203, 0.3714], ["H", "2a", 0.3735, 0.7215, 0.9641], ["H", "2a", 0.4299, 0.4303, 0.714], ["H", "2a", 0.4048, 0.7214, 0.1348], ["H", "2a", 0.4167, 0.5368, 0.5993], ["H", "2a", 0.474, 0.1708, 0.1716], ["H", "2a", 0.4989, 0.2449, 0.5446], ["O", "2a", 0.0613, 0.3668, 0.4792], ["O", "2a", 0.1612, 0.6004, 0.6495], ["O", "2a", 0.2777, 1.0444, 0.497], ["Br", "2a", 0.0431, 0.0135, 0.1717]], "relaxed_in": "r²SCAN+rVV10", "starting_structure": "a measured one from the Crystallography Open Database"}, "ground_state": {"method": "r²SCAN+rVV10", "program": "dft", "energy_above_hull_meV_per_atom": 189, "band_gap_eV": 3.27, "magnetic_order": "none"}, "notes_on_the_results": {"notes": ["With 2% less and more volume (steps of 0.02 in ln V), and the shape and atoms relaxed, the pressure changes by +0.20 and −0.15 GPa, which is a bulk modulus of 8.8 GPa. Each 1% of volume changes a by 1.28%, b by 0.25% and c by −0.21%, and the angles too.", "The r²SCAN+rVV10 gap changes by +18 meV when squeezed and by −13 meV when stretched, so dE/d ln V is −0.77 eV and dE/dP is 88.2 meV per GPa.", "The least direct gap changes by −15 meV when squeezed and by +17 meV when stretched, so its dE/d ln V is 0.80 eV and its dE/dP is −91.5 meV per GPa.", "In this method a strain lowers the structure's energy, so it is mechanically unstable, and these results are for it with its symmetry kept.", "A slope of under 1 eV in the volume is within the method's error, so even its sign is unsure.", "The remaining notes are on the crystal's structure and ground state.", "The crystal's relaxation moved far from the starting structure.", "Its cell's a ends 10% longer than in the measured structure from which it began, which is beyond the usual error."]}, "run_times": {"this_property": ["r²SCAN+rVV10 relaxation in a fixed cell, 9 runs (68 atoms, 72 k-points): from 50 s (1 step) to 5.2 min (12 steps) on 16 vCPUs (Intel Xeon), summing to 28 min.", "r²SCAN+rVV10 single point with band energies, 3 runs (68 atoms, bands at 39 k-points): from 28 s (18 k-points) to 35 s (16 k-points) on 16 vCPUs (Intel Xeon), summing to 93 s.", "Together these used 7.9 vCPU-hours."]}}